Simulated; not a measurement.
{"formula": "SrAs2O6", "space_group": "P-31m", "property": "relaxed structure and formation energy", "method": {"name": "r²SCAN", "program": "dft", "known_error": "On oxides and halides in our tests, it missed measured formation enthalpies by 0.07 eV per atom and volumes by 1% on average. Its competing phases and elements may have used any of our builds. Put on one zero, their energies agreed within 0.13 meV per atom in nine of ten, but about one magnetic run in fifty ended in another state."}, "notes": ["A learned potential took the relaxation's first steps, and DFT finished it. No distortion of lower symmetry was looked for, except any that an order of spins or orbitals brings, so the crystal may be unstable against one.", "The hull is built from a list of measured and predicted phases of these elements, in the same method. Most of those were relaxed by a learned potential and then loosely by DFT, which in a few left the potential's cell as it was.", "The formation energy is relative to fcc Sr (ferromagnetic in r²SCAN, unlike the real metal; the moments lower that metal by about 8 meV per Sr atom), black As (not its usual form) and O₂ molecules.", "The gap in r²SCAN is typically 20 to 30% too narrow, by our tests."], "values": {"formation_energy_eV_per_atom": -1.933, "energy_above_hull_meV_per_atom": 0, "cohesive_energy_eV_per_atom": 4.66, "band_gap_eV": 4.4, "gap_is_direct": false, "least_direct_gap_eV": 4.68, "density_g_per_cm3": 4.93, "volume_Å3_per_atom": 12.47, "magnetic_order": "none", "dimensions_of_bonding": 3, "is_polar": false, "nearest_neighbours_Å": {"As–O": 1.84, "Sr–O": 2.52}, "neighbours": {"Sr": "6 O at 2.52 Å [SrO₆ octahedron, angles 80 to 100°]", "As": "6 O at 1.84 Å [AsO₆ octahedron, angles 80 to 99°]", "O": "2 As at 1.84 Å (100° apart) and 1 Sr at 2.52 Å"}, "lowest_mixture_of_other_formulas": [{"formula": "Sr2As2O7", "space_group": "C2/m", "share_of_atoms": 0.611, "formation_energy_eV_per_atom": -2.242, "structure_is_by_analogy": true}, {"formula": "As2O5", "space_group": "P2_12_12_1", "share_of_atoms": 0.389, "formation_energy_eV_per_atom": -1.209, "structure_is_from": "the Materials Project"}], "energy_above_that_mixture_meV_per_atom": -93}, "structure": {"cell": {"a": 4.871, "c": 5.461}, "sites": [["Sr", "1a", 0, 0, 0], ["As", "2d", "1/3", "2/3", 0.5], ["O", "6k", 0.3829, 0, 0.31]], "relaxed_in": "r²SCAN", "before_relaxation": {"source": "a calculated one from the Materials Project", "space_group": "P-31m", "cell": {"a": 4.879, "c": 5.451}, "sites": [["Sr", "1a", 0, 0, 0], ["As", "2d", "1/3", "2/3", 0.5], ["O", "6k", 0.3836, 0, 0.3094]]}}, "notes_on_the_results": {"notes": ["Through its 6 O, Sr shares corners with 12 As. Through its 6 O, As shares edges with 3 As, and corners with 6 Sr.", "Another structure of this formula, one from the Materials Project in space group P6_3/mcm, lies 1 meV per atom below the crystal, which counts as a tie, and has nearly the same volume.", "The relaxed crystal is itself among the listed phases, one from the Materials Project, and the Materials Project or the COD lists a sample in its space group.", "No moments survive from a start with parallel spins.", "The band gap is indirect, from a point near k = (0.19, 0.16, 0.03) to Γ. The least direct gap lies at a point near k = (0.04, 0, 0). Here k is in the reciprocal axes of the conventional cell."]}, "run_times": {"relaxation_and_ground_state": ["r²SCAN single point, 2 runs (9 atoms): 8 s (96 k-points, spin-polarised) and 9 s (448 k-points) on 4 vCPUs (Intel Xeon).", "r²SCAN relaxation (9 atoms, 96 k-points, 5 steps): 8 s on 4 vCPUs (Intel Xeon 6975P-C).", "r²SCAN single point with band energies, 3 runs (9 atoms, 96 k-points): from 5 s (bands at 42 k-points) to 8 s (bands at 36 k-points) on 4 vCPUs, summing to 19 s.", "Together these used 2.9 vCPU-minutes."]}}